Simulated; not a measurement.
{"formula": "C20H13ClN2O3S", "space_group": "P-1", "property": "relaxed structure and formation energy", "method": {"name": "r²SCAN+rVV10", "program": "dft", "known_error": "On molecular and organic crystals with hydrogen in our tests, none with a Hubbard U, it put 14 formation energies 0.1 eV per atom below their measured enthalpies, and made volumes 5% too small, on average. Its competing phases and elements may have used any of our builds. Put on one zero, their energies agreed within 0.13 meV per atom in nine of ten, but about one magnetic run in fifty ended in another state."}, "notes": ["The hull is built from a list of measured and predicted phases of these elements, in the same method. Most of those were relaxed by a learned potential and then loosely by DFT, which in a few left the potential's cell as it was.", "The formation energy leaves out zero-point energy, which matters with so much hydrogen.", "The cohesive energy is relative to free atoms, and not to free molecules.", "An organic compound can lie far above the hull and still keep, since its bonds change only over high barriers.", "The groups are judged by their atoms' distances, and leave out bonds to metals.", "A label such as C1 counts that element's sites, in the structure's order.", "The formation energy is relative to graphite, H₂ molecules, O₂ molecules, N₂ molecules, orthorhombic S₈ and Cl₂ molecules.", "Our list of phases has no other structure of this formula, so none was compared.", "In a crystal of molecules, the gap in r²SCAN+rVV10 was typically 35 to 45% narrower than by G₀W₀ in our tests."], "values": {"formation_energy_eV_per_atom": -0.044, "energy_above_hull_meV_per_atom": 346, "cohesive_energy_eV_per_atom": 5.22, "band_gap_eV": 2.17, "gap_is_direct": true, "least_direct_gap_eV": 2.17, "density_g_per_cm3": 1.58, "volume_Å3_per_atom": 10.45, "magnetic_order": "none", "covalent_groups_of_non_metals_per_formula_unit": {"C20H13ClN2O3S": 1}, "dimensions_of_bonding": 0, "is_polar": false, "nearest_neighbours_Å": {"C–H": 1.08, "C–O": 1.23, "O–N": 1.23, "C–N": 1.37, "C–C": 1.38, "C–Cl": 1.74, "C–S": 1.77}, "neighbours": {"C1, C3, C5, C6, C7, C8, C10, C11, C12, C14 and C20": "1 H at 1.08 to 1.09 Å and 2 C at 1.38 to 1.40 Å (C–C–C 119 to 121°)", "C2 and C19": "3 C at 1.39 to 1.50 Å", "C4": "2 H at 1.09 Å (107° apart), 1 N at 1.47 Å and 1 C at 1.50 Å (N–C–C 113°)", "C9 and C17": "2 C at 1.39 to 1.40 Å and 1 N at 1.42 to 1.46 Å", "C13": "2 C at 1.39 and 1.40 Å (121° apart) and 1 Cl at 1.74 Å", "C15 and C18": "2 C at 1.39 to 1.40 Å (119 to 120° apart) and 1 S at 1.77 Å", "C16": "1 O at 1.23 Å, 1 N at 1.37 Å and 1 C at 1.49 Å", "H1, H2, H3, H4, H5, H6, H7, H8, H9, H10, H11, H12 and H13": "1 C at 1.08 to 1.09 Å", "O1 and O3": "1 N at 1.23 Å", "O2": "1 C at 1.23 Å", "N1": "3 C (1 at 1.37, 1 at 1.42 and 1 at 1.47 Å)", "N2": "2 O at 1.23 Å (124° apart) and 1 C at 1.46 Å", "S": "2 C at 1.77 Å (97° apart)", "Cl": "1 C at 1.74 Å"}, "lowest_mixture_of_other_formulas": [{"formula": "C", "share_of_atoms": 0.496}, {"formula": "H2O", "space_group": "R-3", "share_of_atoms": 0.175, "formation_energy_eV_per_atom": -1.067, "structure_is_from": "the Materials Project"}, {"formula": "NH4Cl", "space_group": "P-43m", "share_of_atoms": 0.15, "formation_energy_eV_per_atom": -0.706, "structure_is_from": "the Materials Project"}, {"formula": "(NH4)2CO3·H2O", "space_group": "Pnma", "share_of_atoms": 0.071, "formation_energy_eV_per_atom": -0.855, "structure_is_from": "OQMD"}, {"formula": "(NH4)2S5", "space_group": "P2_1/c", "share_of_atoms": 0.062, "formation_energy_eV_per_atom": -0.3, "structure_is_from": "the Materials Project"}, {"formula": "(NH4)2S", "space_group": "Fm-3m", "share_of_atoms": 0.046, "formation_energy_eV_per_atom": -0.377, "structure_is_from": "OQMD"}], "energy_above_that_mixture_meV_per_atom": 346}, "structure": {"cell": {"a": 7.729, "b": 9.385, "c": 12.206, "alpha": 92.66, "beta": 94.49, "gamma": 108.2}, "sites": [["C", "2i", -0.0108, 0.0749, 0.2204], ["C", "2i", 0.03, 0.2675, 0.722], ["C", "2i", 0.0338, 0.8656, 0.8794], ["C", "2i", 0.0169, 0.8507, 0.3724], ["C", "2i", 0.0557, 0.5551, 0.1616], ["C", "2i", 0.1029, 0.6737, 0.2423], ["C", "2i", 0.1066, 0.1717, 0.0522], ["C", "2i", 0.125, 0.5052, 0.8847], ["C", "2i", 0.1545, 0.0521, 0.2534], ["C", "2i", 0.2093, 0.3266, 0.7704], ["C", "2i", 0.2204, 0.5756, 0.5652], ["C", "2i", 0.2573, 0.4457, 0.851], ["C", "2i", 0.2712, 0.149, 0.0854], ["C", "2i", 0.2686, 0.6864, 0.6509], ["C", "2i", 0.298, 0.0887, 0.1858], ["C", "2i", 0.2928, 0.0502, 0.4428], ["C", "2i", 0.3351, 0.5872, 0.4817], ["C", "2i", 0.4332, 0.8036, 0.6553], ["C", "2i", 0.4542, 0.184, 0.4307], ["C", "2i", 0.4937, 0.7078, 0.481], ["H", "2i", 0.0602, 0.8077, 0.4478], ["H", "2i", 0.1022, 0.1159, 0.6109], ["H", "2i", 0.1198, 0.9526, 0.7258], ["H", "2i", 0.0889, 0.2158, 0.9732], ["H", "2i", 0.0978, 0.4804, 0.564], ["H", "2i", 0.1639, 0.8498, 0.9045], ["H", "2i", 0.1589, 0.5076, 0.1365], ["H", "2i", 0.1623, 0.5987, 0.9467], ["H", "2i", 0.1802, 0.6799, 0.7161], ["H", "2i", 0.2437, 0.7214, 0.2782], ["H", "2i", 0.3127, 0.2794, 0.7451], ["H", "2i", 0.398, 0.4923, 0.8867], ["H", "2i", 0.4231, 0.2826, 0.5871], ["O", "2i", 0.1522, 0.359, 0.3985], ["O", "2i", 0.2736, 0.0018, 0.5345], ["O", "2i", 0.384, 0.485, 0.3157], ["N", "2i", 0.1704, 0.9842, 0.3538], ["N", "2i", 0.2871, 0.4691, 0.3921], ["S", "2i", 0.4914, 0.9371, 0.7699], ["Cl", "2i", 0.443, 0.1914, -0.0028]], "relaxed_in": "r²SCAN+rVV10", "before_relaxation": {"source": "a measured one from the Crystallography Open Database", "space_group": "P-1", "cell": {"a": 7.942, "b": 9.763, "c": 12.245, "alpha": 93.08, "beta": 95.39, "gamma": 108.56}, "sites": [["C", "2i", 0.0024, 0.0807, 0.2245], ["C", "2i", 0.0214, 0.2534, 0.7177], ["C", "2i", 0.0224, 0.8644, 0.8748], ["C", "2i", 0.0274, 0.8639, 0.3755], ["C", "2i", 0.0547, 0.5761, 0.1654], ["C", "2i", 0.1058, 0.6933, 0.2455], ["C", "2i", 0.1111, 0.1685, 0.0584], ["C", "2i", 0.1166, 0.4846, 0.8762], ["C", "2i", 0.1595, 0.0567, 0.2565], ["C", "2i", 0.1968, 0.3149, 0.7642], ["C", "2i", 0.2294, 0.58, 0.5673], ["C", "2i", 0.2456, 0.4321, 0.8429], ["C", "2i", 0.2709, 0.1462, 0.0908], ["C", "2i", 0.2782, 0.6894, 0.65], ["C", "2i", 0.2979, 0.0882, 0.1898], ["C", "2i", 0.3006, 0.0574, 0.4454], ["C", "2i", 0.3355, 0.5898, 0.4837], ["C", "2i", 0.4355, 0.8051, 0.6528], ["C", "2i", 0.4581, 0.186, 0.433], ["C", "2i", 0.4878, 0.7051, 0.4804], ["H", "2i", 0.0589, 0.8248, 0.4427], ["H", "2i", 0.0763, 0.1068, 0.6145], ["H", "2i", 0.0882, 0.9401, 0.7299], ["H", "2i", 0.0943, 0.2057, 0.9914], ["H", "2i", 0.1266, 0.5006, 0.5674], ["H", "2i", 0.1303, 0.8497, 0.8965], ["H", "2i", 0.1408, 0.5398, 0.1407], ["H", "2i", 0.1486, 0.5638, 0.9286], ["H", "2i", 0.2049, 0.6863, 0.7053], ["H", "2i", 0.2253, 0.7352, 0.2738], ["H", "2i", 0.2833, 0.277, 0.7425], ["H", "2i", 0.3644, 0.4745, 0.8726], ["H", "2i", 0.4459, 0.2894, 0.5789], ["O", "2i", 0.1532, 0.3679, 0.4004], ["O", "2i", 0.285, 0.0129, 0.5366], ["O", "2i", 0.3762, 0.4849, 0.3186], ["N", "2i", 0.1778, 0.9929, 0.3577], ["N", "2i", 0.2846, 0.4733, 0.394], ["S", "2i", 0.4983, 0.9392, 0.7651], ["Cl", "2i", 0.4379, 0.1863, 0.0044]]}}, "measured": ["Measured at 298 K: a = 7.942 Å, b = 9.763 Å, c = 12.245 Å, α = 93.08°, β = 95.39° and γ = 108.56° (Zhao et al., ACS combinatorial science, 2013; COD 4507428). The relaxed volume is 6.3% smaller. In the measured cell, the relaxed fractional coordinates put every atom but H within 0.22 Å of its measured place, and every H within 0.39 Å. A measured place of H is often rough, above all where it was found with X-rays, which hardly see H and put it too near the atom that it is bonded to."], "notes_on_the_results": {"notes": ["DFT reaches this structure both by itself and after a learned potential has taken the relaxation's first steps. No distortion of lower symmetry was looked for, except any that an order of spins or orbitals brings, so the crystal may be unstable against one.", "Its volume ends 6% smaller than in the measured structure from which it began. The calculation leaves out thermal and zero-point expansion.", "The strongest bonds, judged by their lengths, form separate C₂₀H₁₃O₃N₂SCl groups, and the shortest contact between those is H–H at 2.17 Å. Between atoms other than H it is C–O at 2.92 Å.", "No moments survive from a start with parallel spins.", "The band gap is direct, at the zone-boundary point k = (−0.5, 0.5, 0.5). Here k is in the reciprocal axes of the conventional cell."]}, "run_times": {"relaxation_and_ground_state": ["The learned potential PET-MAD, first guess at the structure, which DFT may not use (80 atoms): 83 s on 4 vCPUs (AMD EPYC).", "r²SCAN+rVV10 single point, 2 runs (80 atoms, 12 k-points, spin-polarised): 21 to 47 s each on 16 vCPUs (Intel Xeon).", "r²SCAN+rVV10 relaxation, 3 runs (80 atoms): from 31 s (60 k-points, 2 steps) to 65 s (12 k-points, 14 steps) on 16 vCPUs (Intel Xeon), summing to 2.1 min.", "r²SCAN+rVV10 single point with band energies, 2 runs (80 atoms, 12 k-points): 16 s (bands at 14 k-points) and 43 s (bands at 70 k-points) on 16 vCPUs (Intel Xeon).", "Together these used 74 vCPU-minutes."]}}